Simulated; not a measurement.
{"formula": "Rb2YBiS4", "space_group": "P2/m", "property": "electric field gradients and quadrupole couplings", "method": {"name": "r²SCAN+rVV10", "program": "dft", "known_error": "In our tests on 74 crystals, 83 quadrupole couplings of various elements lay typically 10% from the measured ones, and within 25% four times in five, though small ones can be far off."}, "notes": ["The gradients are for atoms at rest. Vzz is the tensor's principal value of largest size. A coupling is the size of eQVzz/h, for the isotope's tabulated quadrupole moment Q (Stone, IAEA, INDC(NDS)-0833, 2021, and for Bi arXiv:2503.19488). A site's number counts its element's sites in the structure's order. The gradients are calculated with harder PAW data than usual, which can change the gradients at elements other than Bi by about a tenth.", "Spin–orbit coupling is left out, which can move the gradients at and beside Bi. In our tests it moved some heavy elements' by next to nothing, and Bi's in Bi₂Se₃ by over half.", "The remaining notes are on the crystal's structure and ground state.", "Without spin–orbit coupling, the gap in r²SCAN+rVV10 of a compound of Pb, Bi or Po can be far wider than the real one, as it is in PbTe and Bi₂Te₃.", "With spin–orbit coupling a gap in r²SCAN+rVV10 is usually too narrow, so it needn't be nearer the real one than the gap without."], "values": {"sites": {"Rb1": {"Vzz_1e21_V_per_m2": -6.2, "asymmetry": 0.01, "isotope": "87Rb", "quadrupole_coupling_size_MHz": 20.0, "highest_NQR_line_MHz": 10.0}, "Rb2": {"Vzz_1e21_V_per_m2": -6.09, "asymmetry": 0.1, "isotope": "87Rb", "quadrupole_coupling_size_MHz": 19.7, "highest_NQR_line_MHz": 9.85}, "Y": {"Vzz_1e21_V_per_m2": 2.33, "asymmetry": 0.08}, "Bi": {"Vzz_1e21_V_per_m2": 3.37, "asymmetry": 0.17, "Vzz_axis": "at 43° to its shortest bond (to S)", "isotope": "209Bi", "quadrupole_coupling_size_MHz": 34.4, "highest_NQR_line_MHz": 5.71}, "S1": {"Vzz_1e21_V_per_m2": 5.21, "asymmetry": 0.11, "isotope": "33S", "quadrupole_coupling_size_MHz": 8.74, "highest_NQR_line_MHz": 4.38}, "S2": {"Vzz_1e21_V_per_m2": -5.3, "asymmetry": 0.13, "isotope": "33S", "quadrupole_coupling_size_MHz": 8.89, "highest_NQR_line_MHz": 4.46}}}, "structure": {"cell": {"a": 7.122, "b": 4.084, "c": 7.961, "beta": 107.08}, "sites": [["Rb", "1a", 0, 0, 0], ["Rb", "1e", 0.5, 0.5, 0], ["Y", "1f", 0, 0.5, 0.5], ["Bi", "1g", 0.5, 0, 0.5], ["S", "2m", 0.2252, 0, 0.6958], ["S", "2n", 0.2592, 0.5, 0.3001]], "relaxed_in": "r²SCAN+rVV10", "starting_structure": "a calculated one from the Alexandria database"}, "ground_state": {"method": "r²SCAN+rVV10", "program": "dft", "energy_above_hull_meV_per_atom": 0, "magnetic_order": "none"}, "notes_on_the_results": {"notes": ["By Löwdin's projections, Bi's p orbital along the axis of Vzz holds 0.69 electrons, and the two across it 0.72 each on average. These counts move charge from anions to cations, so they compare only between sites with like neighbours, and to about 0.03 electron. In our tests an imbalance of under 0.2 electron followed the gradient poorly."]}, "run_times": {"this_property": ["r²SCAN+rVV10 single point with electric field gradients (8 atoms, 168 k-points, 800 eV cutoff): 50 s on 4 vCPUs (Intel Xeon).", "r²SCAN+rVV10 single point (8 atoms, 168 k-points): 36 s on 4 vCPUs (Intel Xeon).", "Together these used 5.7 vCPU-minutes."]}}